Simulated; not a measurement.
{"material": "ScIr on 3C-SiC(001)", "family": "contacts to silicon carbide", "design": {"semiconductor": "3C-SiC", "face": "(001)", "contact": "ScIr"}, "name": "ScIr on 3C-SiC(001)", "semiconductor": "3C-SiC", "semiconductor_face": "(001)", "contact": "ScIr", "contact_structure": "relaxed from COD 1537629", "contact_space_group": "Pm-3m", "spin": "none, so any magnetic order is left out", "terminating_element": null, "segregated_element": null, "method": "Periodic cells of alternating semiconductor and contact, each with two interfaces and its own orientation of the contact, which takes the strain. The learned potential PET-MAD chose each cell's endings and arrangement. Our DFT code then relaxed all but the semiconductor's middle in r²SCAN (PAW, 480 eV). A barrier joins r²SCAN's Fermi level to the bulk's HSE06 band edges through the electrostatic potential in that middle, with spin–orbit coupling in the valence edge. It and the interface energy are means of the cell's two interfaces. The interface energy is against the bulk semiconductor and the strained contact, whose strain energy is the learned potential's, at the chemical potentials given, which are in the middle of any range that is left free, and against the pure element for any added atoms. That with no reservoir has each cell at the potentials that favour it least, of those that the two crystals allow. A relaxation has settled once its forces are under 0.12 eV/Å and the next step promises under 0.03 eV, or once they are under 0.35 eV/Å and two steps have gained under 0.03 eV.", "check_against_measurements": {"summary": "This method failed its comparison with measurements on such contacts. Against 8 published barriers of cleanly laid or reacted contacts on bare 6H-SiC, it was 0.39 eV off (root mean square), and 0.18 eV too high on average. Seven more, on oxygen-covered 3C-SiC, were 0.71 eV too low. Over all 15, the difference between two contacts was 0.51 eV off, which is worse than the 0.41 eV of predicting none, and had the right sign in only 12 of 23 pairs that differ by 0.2 eV or more. Most compounds, and interface energies, are unchecked. The calculated gaps are 0.11 to 0.14 eV under the measured ones in Hara's thesis (Kyoto University). So these values are this method's, and aren't known to be a real contact's.", "properties": {}}, "notes": ["every interface is clean and at 0 K; the search lets the outer 3 to 4 Å of each crystal mix, which for a reactive metal can take up most or all of the contact, as that may be only 11 Å thick", "the search is short and can miss the lowest arrangement, and the barriers have no image lowering or band bending", "the k-mesh is shifted to leave out the zone's centre, so states at a band's very edge aren't sampled; a negative barrier means that the Fermi level lies in the band, and its size is rough", "VASP supplied the band edges' small steps from the k-mesh to the true extrema, and the spin–orbit shift"], "electron_barrier_eV": 0.72, "hole_barrier_eV": 1.51, "hse06_band_gap_eV": 2.22, "interface_energy_J_per_m2": 1.25, "interface_energy_with_no_reservoir_J_per_m2": 1.99, "values_are": "means over the cells", "cells_without_a_result": 0, "barrier_standard_error_eV": 0.23, "barrier_standard_error_is": "from these cells' scatter", "chemical_potentials_against_the_elements_eV": {"Si": -0.36, "C": -0.36, "Sc": -1.14, "Ir": -1.14}, "cells": [{"contact_face": "(100)", "contact_strains_percent": [-4.2, -4.2], "area_angstrom2": 37.9, "formula": "C36Ir20Sc16Si40", "electron_barrier_eV": 0.95, "hole_barrier_eV": 1.27, "interface_energy_J_per_m2": 1.19, "k_mesh": [4, 4, 1], "largest_force_eV_per_angstrom": 0.038, "relaxation_settled": true, "thickest_mixed_layer_angstrom": 0.0, "contact_atoms": 36, "contact_atoms_over_3.6_angstrom_from_the_semiconductors": 28, "structure_from_the_learned_potential": {"lattice_angstrom": [[6.157, 0.0, 0.0], [0.0, 6.157, 0.0], [-3.079, 3.061, 36.652]], "species": ["Sc", "Sc", "Sc", "Sc", "Ir", "Ir", "Ir", "Ir", "Si", "Si", "Si", "Si", "C", "C", "C", "C", "Si", "Si", "Si", "Si", "C", "C", "C", "C", "Si", "Si", "Si", "Si", "C", "C", "C", "C", "Si", "Si", "Si", "Si", "C", "C", "C", "C", "Si", "Si", "Si", "Si", "C", "C", "C", "C", "Si", "Si", "Si", "Si", "C", "C", "C", "C", "Si", "Si", "Si", "Si", "C", "C", "C", "C", "Si", "Si", "Si", "Si", "C", "C", "C", "C", "Si", "Si", "Si", "Si", "C", "C", "C", "C", "Si", "Si", "Si", "Si", "Ir", "Ir", "Ir", "Ir", "Sc", "Sc", "Sc", "Sc", "Ir", "Ir", "Ir", "Ir", "Sc", "Sc", "Sc", "Sc", "Ir", "Ir", "Ir", "Ir", "Sc", "Sc", "Sc", "Sc", "Ir", "Ir", "Ir", "Ir"], "cartesian_positions_angstrom": [[4.623, 0.011, -13.822], [1.544, 0.011, -13.822], [1.544, 3.089, -13.822], [4.623, 3.089, -13.822], [3.081, 4.628, -12.163], [0.002, 4.628, -12.164], [3.081, 1.55, -12.163], [0.002, 1.55, -12.163], [1.539, 4.625, -10.362], [1.539, 1.545, -10.362], [4.618, 4.624, -10.362], [4.618, 1.546, -10.362], [1.538, 0.006, -9.254], [4.617, 3.084, -9.255], [1.538, 3.084, -9.255], [4.617, 0.005, -9.255], [-0.001, 0.006, -8.171], [3.078, 3.083, -8.171], [3.079, 6.162, -8.17], [-0.0, 3.084, -8.171], [0.001, 1.544, -7.083], [3.079, 4.622, -7.084], [6.157, 4.623, -7.083], [3.078, 1.544, -7.083], [1.54, 4.62, -5.991], [4.619, 1.541, -5.991], [4.618, 4.621, -5.991], [1.54, 1.542, -5.99], [1.539, 0.002, -4.9], [1.539, 3.082, -4.9], [4.618, 0.002, -4.9], [4.617, 3.081, -4.901], [3.079, 3.079, -3.81], [3.079, 0.0, -3.81], [6.157, 3.079, -3.81], [6.157, 0.0, -3.81], [3.079, 4.618, -2.721], [3.079, 1.539, -2.721], [6.157, 4.618, -2.721], [6.157, 1.539, -2.721], [4.618, 1.539, -1.633], [4.618, 4.618, -1.633], [1.539, 1.539, -1.633], [1.539, 4.618, -1.633], [4.618, 3.079, -0.544], [4.618, 0.0, -0.544], [1.539, 3.079, -0.544], [1.539, 0.0, -0.544], [0.0, 0.0, 0.544], [0.0, 3.079, 0.544], [3.079, 0.0, 0.544], [3.079, 3.079, 0.544], [0.0, 1.539, 1.633], [0.0, 4.618, 1.633], [3.079, 1.539, 1.633], [3.079, 4.618, 1.633], [1.539, 4.618, 2.721], [1.539, 1.539, 2.721], [4.618, 4.618, 2.721], [4.618, 1.539, 2.721], [1.539, 0.0, 3.81], [1.539, 3.079, 3.81], [4.618, 0.0, 3.81], [4.618, 3.079, 3.81], [3.079, 3.077, 4.9], [3.079, -0.001, 4.9], [6.157, 3.077, 4.9], [6.158, -0.001, 4.9], [3.079, 4.616, 5.993], [6.157, 4.616, 5.993], [3.079, 1.538, 5.993], [6.157, 1.538, 5.993], [1.54, 4.615, 7.081], [4.618, 1.536, 7.082], [4.618, 4.615, 7.082], [1.54, 1.536, 7.082], [4.618, -0.003, 8.166], [1.539, 6.154, 8.166], [4.618, 3.075, 8.166], [1.539, 3.075, 8.166], [6.158, 6.153, 9.273], [6.158, 3.074, 9.273], [3.079, 3.074, 9.273], [3.079, -0.005, 9.273], [0.004, 1.533, 11.07], [3.083, 4.612, 11.07], [0.004, 4.612, 11.07], [3.083, 1.533, 11.07], [4.624, 3.071, 12.726], [1.546, 3.071, 12.726], [1.546, 6.15, 12.726], [4.624, 6.15, 12.726], [3.085, 1.533, 14.402], [3.085, 4.611, 14.402], [0.006, 1.533, 14.402], [0.006, 4.611, 14.402], [1.546, 6.149, 16.097], [1.546, 3.071, 16.097], [4.625, 6.149, 16.097], [4.625, 3.071, 16.097], [3.085, 1.532, 17.777], [3.085, 4.61, 17.777], [0.006, 1.532, 17.777], [0.006, 4.61, 17.777], [1.546, 6.149, 19.459], [1.546, 3.071, 19.459], [4.624, 6.149, 19.459], [4.624, 3.071, 19.459], [3.084, 1.533, 21.153], [3.084, 4.611, 21.153], [0.006, 1.533, 21.153], [0.006, 4.611, 21.153]]}, "structure_relaxed_in_r2scan": {"lattice_angstrom": [[6.157, 0.0, 0.0], [0.0, 6.157, 0.0], [-3.073, 3.065, 36.323]], "species": ["Sc", "Sc", "Sc", "Sc", "Ir", "Ir", "Ir", "Ir", "Si", "Si", "Si", "Si", "C", "C", "C", "C", "Si", "Si", "Si", "Si", "C", "C", "C", "C", "Si", "Si", "Si", "Si", "C", "C", "C", "C", "Si", "Si", "Si", "Si", "C", "C", "C", "C", "Si", "Si", "Si", "Si", "C", "C", "C", "C", "Si", "Si", "Si", "Si", "C", "C", "C", "C", "Si", "Si", "Si", "Si", "C", "C", "C", "C", "Si", "Si", "Si", "Si", "C", "C", "C", "C", "Si", "Si", "Si", "Si", "C", "C", "C", "C", "Si", "Si", "Si", "Si", "Ir", "Ir", "Ir", "Ir", "Sc", "Sc", "Sc", "Sc", "Ir", "Ir", "Ir", "Ir", "Sc", "Sc", "Sc", "Sc", "Ir", "Ir", "Ir", "Ir", "Sc", "Sc", "Sc", "Sc", "Ir", "Ir", "Ir", "Ir"], "cartesian_positions_angstrom": [[4.618, 0.009, -13.733], [1.54, 0.009, -13.733], [1.54, 3.088, -13.733], [4.618, 3.088, -13.733], [3.079, 4.625, -12.158], [0.0, 4.625, -12.158], [3.079, 1.547, -12.158], [0.0, 1.547, -12.158], [1.54, 4.618, -10.375], [1.54, 1.539, -10.375], [4.618, 4.618, -10.375], [4.618, 1.539, -10.375], [1.54, 0.0, -9.27], [4.618, 3.079, -9.27], [1.539, 3.079, -9.27], [4.618, 0.0, -9.27], [0.0, 0.0, -8.179], [3.079, 3.079, -8.179], [3.079, 6.158, -8.179], [-0.0, 3.079, -8.178], [0.0, 1.539, -7.088], [3.078, 4.618, -7.088], [6.157, 4.619, -7.088], [3.078, 1.54, -7.088], [1.539, 4.618, -5.996], [4.618, 1.54, -5.996], [4.618, 4.618, -5.996], [1.539, 1.54, -5.996], [1.539, 0.0, -4.903], [1.539, 3.079, -4.902], [4.618, 0.0, -4.903], [4.618, 3.079, -4.902], [3.079, 3.079, -3.81], [3.079, 0.0, -3.81], [6.157, 3.079, -3.81], [6.157, 0.0, -3.81], [3.079, 4.618, -2.721], [3.079, 1.539, -2.721], [6.157, 4.618, -2.721], [6.157, 1.539, -2.721], [4.618, 1.539, -1.633], [4.618, 4.618, -1.633], [1.539, 1.539, -1.633], [1.539, 4.618, -1.633], [4.618, 3.079, -0.544], [4.618, 0.0, -0.544], [1.539, 3.079, -0.544], [1.539, 0.0, -0.544], [0.0, 0.0, 0.544], [0.0, 3.079, 0.544], [3.079, 0.0, 0.544], [3.079, 3.079, 0.544], [0.0, 1.539, 1.633], [0.0, 4.618, 1.633], [3.079, 1.539, 1.633], [3.079, 4.618, 1.633], [1.539, 4.618, 2.721], [1.539, 1.539, 2.721], [4.618, 4.618, 2.721], [4.618, 1.539, 2.721], [1.539, 0.0, 3.81], [1.539, 3.079, 3.81], [4.618, 0.0, 3.81], [4.618, 3.079, 3.81], [3.079, 3.078, 4.908], [3.079, -0.0, 4.908], [6.157, 3.078, 4.908], [6.157, -0.0, 4.908], [3.079, 4.617, 6.003], [6.157, 4.617, 6.003], [3.079, 1.539, 6.002], [6.157, 1.539, 6.003], [1.539, 4.617, 7.097], [4.618, 1.539, 7.097], [4.618, 4.617, 7.097], [1.539, 1.539, 7.097], [4.618, -0.001, 8.192], [1.539, 6.156, 8.192], [4.618, 3.078, 8.192], [1.539, 3.078, 8.192], [6.157, 6.156, 9.301], [6.157, 3.077, 9.301], [3.078, 3.077, 9.3], [3.078, -0.001, 9.3], [0.004, 1.538, 11.087], [3.083, 4.616, 11.087], [0.004, 4.616, 11.087], [3.083, 1.538, 11.087], [4.624, 3.076, 12.673], [1.545, 3.076, 12.673], [1.545, 6.155, 12.673], [4.624, 6.155, 12.673], [3.084, 1.536, 14.342], [3.084, 4.615, 14.342], [0.006, 1.536, 14.342], [0.006, 4.615, 14.342], [1.545, 6.154, 15.981], [1.545, 3.075, 15.981], [4.624, 6.154, 15.981], [4.624, 3.075, 15.981], [3.084, 1.536, 17.637], [3.084, 4.614, 17.637], [0.006, 1.536, 17.637], [0.006, 4.614, 17.637], [1.545, 6.153, 19.291], [1.545, 3.074, 19.291], [4.624, 6.153, 19.291], [4.624, 3.074, 19.291], [3.084, 1.535, 20.925], [3.084, 4.614, 20.925], [0.006, 1.535, 20.925], [0.006, 4.614, 20.925]]}}, {"contact_face": "(110)", "contact_strains_percent": [1.7, -4.2], "area_angstrom2": 56.9, "formula": "C50Ir24Sc24Si54", "electron_barrier_eV": 0.48, "hole_barrier_eV": 1.74, "interface_energy_J_per_m2": 1.32, "rough_electron_barriers_at_the_semiconductors_upper_and_lower_faces_from_the_field_in_its_middle_eV": [0.2, 0.77], "k_mesh": [4, 4, 1], "largest_force_eV_per_angstrom": 0.068, "relaxation_settled": true, "thickest_mixed_layer_angstrom": 0.0, "contact_atoms": 48, "contact_atoms_over_3.6_angstrom_from_the_semiconductors": 32, "structure_from_the_learned_potential": {"lattice_angstrom": [[6.157, 0.0, 0.0], [0.0, 9.236, 0.0], [-1.538, 0.219, 33.608]], "species": ["Ir", "Ir", "Sc", "Sc", "Sc", "Sc", "Ir", "Ir", "Sc", "Sc", "Sc", "Sc", "Ir", "Ir", "Ir", "Ir", "C", "C", "Si", "Si", "Si", "Si", "Si", "Si", "C", "C", "C", "C", "C", "C", "Si", "Si", "Si", "Si", "Si", "Si", "C", "C", "C", "C", "C", "C", "Si", "Si", "Si", "Si", "Si", "Si", "C", "C", "C", "C", "C", "C", "Si", "Si", "Si", "Si", "Si", "Si", "C", "C", "C", "C", "C", "C", "Si", "Si", "Si", "Si", "Si", "Si", "C", "C", "C", "C", "C", "C", "Si", "Si", "Si", "Si", "Si", "Si", "C", "C", "C", "C", "C", "C", "Si", "Si", "Si", "Si", "Si", "Si", "C", "C", "C", "C", "C", "C", "Si", "Si", "Si", "Si", "Si", "Si", "C", "C", "C", "C", "C", "C", "Si", "Si", "Si", "Si", "Si", "Si", "Ir", "Ir", "Sc", "Sc", "Sc", "Sc", "Ir", "Ir", "Ir", "Ir", "Ir", "Ir", "Sc", "Sc", "Sc", "Sc", "Ir", "Ir", "Ir", "Ir", "Sc", "Sc", "Sc", "Sc", "Ir", "Ir", "Ir", "Ir", "Sc", "Sc", "Sc", "Sc"], "cartesian_positions_angstrom": [[1.538, 3.1, -13.05], [4.616, 3.1, -13.05], [6.155, 5.42, -12.913], [3.077, 5.42, -12.913], [3.078, 0.776, -12.918], [6.156, 0.776, -12.918], [1.536, 7.72, -13.047], [4.615, 7.72, -13.047], [3.08, 3.084, -10.767], [0.002, 3.084, -10.767], [3.079, 7.703, -10.697], [0.001, 7.703, -10.697], [1.542, 5.506, -10.037], [4.617, 0.656, -10.035], [4.621, 5.506, -10.037], [1.538, 0.656, -10.035], [1.54, 3.08, -9.144], [4.618, 3.08, -9.145], [-0.001, 6.035, -8.251], [-0.001, 0.131, -8.25], [3.078, 0.131, -8.251], [3.078, 6.035, -8.251], [0.0, 3.082, -8.052], [3.079, 3.081, -8.052], [6.156, 7.701, -7.228], [3.08, 7.701, -7.228], [3.079, 4.624, -7.005], [3.078, 1.54, -7.003], [-0.0, 1.54, -7.003], [6.158, 4.624, -7.004], [1.54, 7.699, -6.076], [4.619, 7.698, -6.074], [1.54, 4.634, -5.946], [1.539, 1.527, -5.946], [4.619, 4.634, -5.948], [4.618, 1.528, -5.946], [1.539, 3.08, -4.88], [1.539, 6.188, -4.914], [1.539, -0.027, -4.913], [4.618, 3.081, -4.879], [4.617, 6.186, -4.913], [4.617, -0.026, -4.914], [3.079, 0.0, -3.81], [3.079, 3.079, -3.81], [3.079, 6.157, -3.81], [6.157, 0.0, -3.81], [6.157, 3.079, -3.81], [6.157, 6.157, -3.81], [3.079, 1.539, -2.721], [3.079, 4.618, -2.721], [3.079, 7.696, -2.721], [6.157, 1.539, -2.721], [6.157, 4.618, -2.721], [6.157, 7.696, -2.721], [4.618, 7.696, -1.633], [4.618, 1.539, -1.633], [4.618, 4.618, -1.633], [1.539, 7.696, -1.633], [1.539, 1.539, -1.633], [1.539, 4.618, -1.633], [4.618, 0.0, -0.544], [4.618, 3.079, -0.544], [4.618, 6.157, -0.544], [1.539, 0.0, -0.544], [1.539, 3.079, -0.544], [1.539, 6.157, -0.544], [0.0, 6.157, 0.544], [0.0, 0.0, 0.544], [0.0, 3.079, 0.544], [3.079, 6.157, 0.544], [3.079, 0.0, 0.544], [3.079, 3.079, 0.544], [0.0, 7.696, 1.633], [0.0, 1.539, 1.633], [0.0, 4.618, 1.633], [3.079, 7.696, 1.633], [3.079, 1.539, 1.633], [3.079, 4.618, 1.633], [1.539, 4.618, 2.721], [1.539, 7.696, 2.721], [1.539, 1.539, 2.721], [4.618, 4.618, 2.721], [4.618, 7.696, 2.721], [4.618, 1.539, 2.721], [1.539, 6.157, 3.81], [1.539, 0.0, 3.81], [1.539, 3.079, 3.81], [4.618, 6.157, 3.81], [4.618, 0.0, 3.81], [4.618, 3.079, 3.81], [3.079, 3.087, 4.902], [3.079, 6.142, 4.901], [3.079, -0.0, 4.887], [6.158, 3.088, 4.901], [6.157, 6.141, 4.9], [6.157, -0.0, 4.887], [6.157, 1.545, 5.968], [3.079, 1.544, 5.97], [3.079, 7.683, 5.975], [6.157, 7.682, 5.973], [3.079, 4.617, 6.039], [6.158, 4.617, 6.039], [4.618, 1.543, 7.042], [1.539, 1.543, 7.042], [4.619, 7.695, 7.043], [1.539, 7.695, 7.043], [4.619, 4.604, 7.147], [1.54, 4.604, 7.147], [4.618, -0.006, 8.099], [1.54, -0.006, 8.099], [1.54, 3.036, 8.208], [4.618, 3.036, 8.207], [1.54, 6.184, 8.22], [4.618, 6.184, 8.221], [3.08, 0.064, 9.182], [6.158, 0.064, 9.182], [3.08, 6.459, 9.276], [0.002, 6.459, 9.276], [6.159, 2.796, 9.3], [3.08, 2.796, 9.3], [3.077, 7.94, 11.17], [6.156, 7.94, 11.17], [1.539, 1.13, 11.366], [4.618, 1.13, 11.366], [1.54, 5.548, 11.438], [4.619, 5.548, 11.438], [6.157, 3.385, 11.558], [3.079, 3.385, 11.559], [6.155, 1.001, 13.657], [3.077, 1.001, 13.657], [3.076, 5.657, 13.713], [6.155, 5.657, 13.713], [1.537, 7.953, 13.626], [4.616, 7.953, 13.626], [1.538, 3.314, 13.816], [4.616, 3.314, 13.816], [-0.002, 3.325, 16.056], [-0.002, 7.946, 15.956], [3.077, 3.325, 16.056], [3.077, 7.946, 15.956], [4.617, 0.996, 16.021], [4.617, 5.651, 16.039], [1.539, 0.996, 16.021], [1.538, 5.651, 16.039], [-0.001, 1.01, 18.344], [-0.002, 5.637, 18.359], [3.077, 1.01, 18.344], [3.077, 5.637, 18.359], [4.616, 7.94, 18.288], [4.617, 3.32, 18.323], [1.538, 7.94, 18.288], [1.538, 3.32, 18.323]]}, "structure_relaxed_in_r2scan": {"lattice_angstrom": [[6.157, 0.0, 0.0], [0.0, 9.236, 0.0], [-1.54, 0.115, 33.467]], "species": ["Ir", "Ir", "Sc", "Sc", "Sc", "Sc", "Ir", "Ir", "Sc", "Sc", "Sc", "Sc", "Ir", "Ir", "Ir", "Ir", "C", "C", "Si", "Si", "Si", "Si", "Si", "Si", "C", "C", "C", "C", "C", "C", "Si", "Si", "Si", "Si", "Si", "Si", "C", "C", "C", "C", "C", "C", "Si", "Si", "Si", "Si", "Si", "Si", "C", "C", "C", "C", "C", "C", "Si", "Si", "Si", "Si", "Si", "Si", "C", "C", "C", "C", "C", "C", "Si", "Si", "Si", "Si", "Si", "Si", "C", "C", "C", "C", "C", "C", "Si", "Si", "Si", "Si", "Si", "Si", "C", "C", "C", "C", "C", "C", "Si", "Si", "Si", "Si", "Si", "Si", "C", "C", "C", "C", "C", "C", "Si", "Si", "Si", "Si", "Si", "Si", "C", "C", "C", "C", "C", "C", "Si", "Si", "Si", "Si", "Si", "Si", "Ir", "Ir", "Sc", "Sc", "Sc", "Sc", "Ir", "Ir", "Ir", "Ir", "Ir", "Ir", "Sc", "Sc", "Sc", "Sc", "Ir", "Ir", "Ir", "Ir", "Sc", "Sc", "Sc", "Sc", "Ir", "Ir", "Ir", "Ir", "Sc", "Sc", "Sc", "Sc"], "cartesian_positions_angstrom": [[1.539, 3.153, -12.966], [4.618, 3.153, -12.966], [6.157, 5.467, -12.851], [3.078, 5.467, -12.851], [3.079, 0.821, -12.863], [6.157, 0.821, -12.863], [1.539, 7.765, -12.938], [4.618, 7.765, -12.938], [3.079, 3.074, -10.723], [0.0, 3.074, -10.723], [3.079, 7.706, -10.62], [0.0, 7.706, -10.62], [1.54, 5.456, -10.047], [4.618, 0.653, -10.022], [4.618, 5.456, -10.047], [1.539, 0.653, -10.022], [1.54, 3.075, -9.128], [4.618, 3.075, -9.128], [0.0, 6.019, -8.259], [0.0, 0.128, -8.243], [3.079, 0.128, -8.243], [3.079, 6.019, -8.259], [0.0, 3.072, -8.041], [3.079, 3.072, -8.041], [6.158, 7.69, -7.239], [3.079, 7.69, -7.239], [3.079, 4.621, -7.004], [3.078, 1.532, -6.995], [0.001, 1.532, -6.995], [6.157, 4.621, -7.004], [1.54, 7.692, -6.085], [4.618, 7.693, -6.085], [1.54, 4.629, -5.949], [1.54, 1.526, -5.943], [4.618, 4.629, -5.948], [4.618, 1.526, -5.944], [1.539, 3.079, -4.875], [1.539, 6.182, -4.91], [1.539, -0.03, -4.909], [4.618, 3.078, -4.875], [4.618, 6.183, -4.91], [4.618, -0.029, -4.909], [3.079, 0.0, -3.81], [3.079, 3.079, -3.81], [3.079, 6.157, -3.81], [6.157, 0.0, -3.81], [6.157, 3.079, -3.81], [6.157, 6.157, -3.81], [3.079, 1.539, -2.721], [3.079, 4.618, -2.721], [3.079, 7.696, -2.721], [6.157, 1.539, -2.721], [6.157, 4.618, -2.721], [6.157, 7.696, -2.721], [4.618, 7.696, -1.633], [4.618, 1.539, -1.633], [4.618, 4.618, -1.633], [1.539, 7.696, -1.633], [1.539, 1.539, -1.633], [1.539, 4.618, -1.633], [4.618, 0.0, -0.544], [4.618, 3.079, -0.544], [4.618, 6.157, -0.544], [1.539, 0.0, -0.544], [1.539, 3.079, -0.544], [1.539, 6.157, -0.544], [0.0, 6.157, 0.544], [0.0, 0.0, 0.544], [0.0, 3.079, 0.544], [3.079, 6.157, 0.544], [3.079, 0.0, 0.544], [3.079, 3.079, 0.544], [0.0, 7.696, 1.633], [0.0, 1.539, 1.633], [0.0, 4.618, 1.633], [3.079, 7.696, 1.633], [3.079, 1.539, 1.633], [3.079, 4.618, 1.633], [1.539, 4.618, 2.721], [1.539, 7.696, 2.721], [1.539, 1.539, 2.721], [4.618, 4.618, 2.721], [4.618, 7.696, 2.721], [4.618, 1.539, 2.721], [1.539, 6.157, 3.81], [1.539, 0.0, 3.81], [1.539, 3.079, 3.81], [4.618, 6.157, 3.81], [4.618, 0.0, 3.81], [4.618, 3.079, 3.81], [3.079, 3.091, 4.906], [3.078, 6.143, 4.906], [3.079, 0.002, 4.889], [6.157, 3.091, 4.905], [6.157, 6.143, 4.906], [6.157, 0.002, 4.889], [6.157, 1.548, 5.962], [3.078, 1.548, 5.962], [3.079, 7.684, 5.974], [6.157, 7.684, 5.974], [3.078, 4.62, 6.048], [6.157, 4.62, 6.048], [4.618, 1.549, 7.037], [1.539, 1.549, 7.038], [4.618, 7.707, 7.05], [1.539, 7.707, 7.05], [4.618, 4.607, 7.165], [1.539, 4.608, 7.165], [4.618, 0.008, 8.079], [1.539, 0.007, 8.08], [1.539, 3.028, 8.213], [4.618, 3.028, 8.213], [1.539, 6.197, 8.241], [4.618, 6.197, 8.24], [3.079, 0.075, 9.175], [6.157, 0.075, 9.175], [3.079, 6.537, 9.276], [-0.0, 6.537, 9.276], [6.157, 2.795, 9.316], [3.078, 2.795, 9.316], [3.078, 7.986, 11.186], [6.157, 7.986, 11.186], [1.539, 1.173, 11.375], [4.618, 1.173, 11.375], [1.539, 5.622, 11.448], [4.618, 5.622, 11.448], [6.157, 3.475, 11.532], [3.078, 3.475, 11.532], [6.157, 1.031, 13.643], [3.078, 1.031, 13.643], [3.078, 5.67, 13.711], [6.157, 5.67, 13.711], [1.539, 7.979, 13.626], [4.617, 7.979, 13.626], [1.539, 3.346, 13.778], [4.617, 3.346, 13.778], [-0.0, 3.318, 16.01], [-0.0, 7.95, 15.951], [3.078, 3.318, 16.01], [3.078, 7.95, 15.951], [4.617, 0.994, 15.982], [4.617, 5.656, 15.999], [1.539, 0.994, 15.982], [1.539, 5.656, 15.999], [-0.0, 0.984, 18.292], [-0.0, 5.603, 18.301], [3.078, 0.984, 18.292], [3.078, 5.603, 18.301], [4.617, 7.913, 18.267], [4.617, 3.295, 18.271], [1.539, 7.913, 18.267], [1.539, 3.295, 18.271]]}}], "notes_on_the_results": {"notes": ["the search could add or remove atoms at the chemical potentials given, as if from a reservoir, and the interface energy includes what that gained; had the two crystals been their only source, with pure elements left over, the same cells would give 1.99 J/m², or less if those elements reacted in turn"]}, "run_times": ["structure search with the learned potential PET-MAD, 3 runs (112 to 152 atoms): 506 to 621 s each on 16 vCPUs (AMD EPYC).", "r²SCAN relaxation in our DFT code, 2 runs (112 to 152 atoms): 95 to 111 s each on 16 vCPUs (AMD EPYC).", "r²SCAN single point in our DFT code (112 atoms): 146 s on 16 vCPUs (AMD EPYC).", "r²SCAN single point in our DFT code (152 atoms): 195 s on 16 vCPUs (Intel Xeon)."]}